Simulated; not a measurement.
{"formula": "Li17Ag3Sn6", "space_group": "P31m", "property": "Mössbauer parameters", "of": {"nucleus": "119Sn"}, "method": {"name": "r²SCAN", "program": "dft", "known_error": "In our tests its isomer shifts missed 27 measured ones by 0.12 mm/s on average, and its splittings were typically a quarter off, and too large for tin(II)."}, "notes": ["The parameters are for atoms at rest. Velocities are for the γ ray of 23.87 keV. The splitting has the sign of eQVzz, for the excited level's tabulated quadrupole moment Q of −132 mb (Stone, IAEA, INDC(NDS)-0833, 2021). A site's number counts its element's sites in the structure's order.", "The isomer shift is against CaSnO₃ or SnO₂, from the density at the nucleus by a straight line that is fitted to the measured shifts of 27 sites. How well it ranks similar crystals hasn't been tested.", "Spin–orbit coupling is left out, which can move the gradients at and beside Sn. In our tests it moved some heavy elements' by next to nothing, and Bi's in Bi₂Se₃ by over half."], "values": {"sites": {"Sn1": {"isomer_shift_mm_per_s": 1.87, "quadrupole_splitting_mm_per_s": 0.53, "Vzz_1e21_V_per_m2": -6.38, "asymmetry": 0.21, "Vzz_axis": "towards a neighbouring Li"}, "Sn2": {"isomer_shift_mm_per_s": 1.82, "quadrupole_splitting_mm_per_s": 1.02, "Vzz_1e21_V_per_m2": -12.1, "asymmetry": 0.34, "Vzz_axis": "towards a neighbouring Li"}}, "mean_isomer_shift_mm_per_s": 1.85}, "structure": {"cell": {"a": 8.021, "c": 8.552}, "sites": [["Li", "1a", 0, 0, 0], ["Li", "2b", "1/3", "2/3", 0.235], ["Li", "2b", "1/3", "2/3", 0.5643], ["Li", "3c", 0.2971, 0, 0.5545], ["Li", "3c", 0.3098, 0, 0.2325], ["Li", "3c", 0.6487, 0, 0.0581], ["Li", "3c", 0.6621, 0, 0.7356], ["Ag", "1a", 0, 0, 0.3765], ["Ag", "2b", "1/3", "2/3", 0.8994], ["Sn", "3c", 0.3219, 0, 0.8925], ["Sn", "3c", 0.6481, 0, 0.3948]], "relaxed_in": "r²SCAN", "starting_structure": "a measured one from the Crystallography Open Database"}, "ground_state": {"method": "r²SCAN", "program": "dft", "energy_above_hull_meV_per_atom": 13, "magnetic_order": "none"}, "notes_on_the_results": {"notes": ["At Sn2, a coarser mesh of k-points changes the quadrupole splitting by 0.07 mm/s.", "By Löwdin's projections, Sn1's valence shell holds 1.56 s and 3.88 p electrons, of which the p orbital along the axis of Vzz holds 1.41 electrons, and the two across it 1.24 each on average; Sn2's valence shell holds 1.56 s and 4.02 p electrons, of which the p orbital along the axis of Vzz holds 1.47 electrons, and the two across it 1.28 each on average. These counts move charge from anions to cations, so they compare only between sites with like neighbours, and to about 0.03 electron. In our tests an imbalance of under 0.2 electron followed the gradient poorly. In a few test crystals an s electron was worth about +3.6 mm/s of shift, and a p electron −0.4."]}, "run_times": {"this_property": ["r²SCAN single point with electric field gradients, 2 runs (26 atoms): 15 s (5×5×5 k-mesh) and 27 s (294 k-points) on 16 vCPUs (AMD EPYC).", "r²SCAN single point (26 atoms, 6×6×6 k-mesh): 24 s on 16 vCPUs (AMD EPYC).", "Together these used 18 vCPU-minutes."]}}